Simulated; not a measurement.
{"formula": "AuInSb", "space_group": "P3m1", "property": "plasma frequency and Fermi velocity", "method": {"name": "r²SCAN+rVV10", "program": "The DFT code and BoltzTraP2 26.3.1", "known_error": "In our tests on 28 metals, its plasma frequencies missed the measured ones by 13% in the median and were mostly too high, most of all in the magnets Fe and FeSn, at 1.7 and 2.6 times the measured."}, "notes": ["BoltzTraP2 interpolated the bands from 336 irreducible k-points. The sums over the Fermi surface are at 300 K, without spin–orbit coupling. The plasma frequency is Drude's, unscreened. All electrons are taken to have one mean free path λ, which isn't calculated. Correlations that make electrons heavier are left out."], "caution": "The crystal's structure or ground state is in some doubt; see the notes after the results.", "values": {"plasma_frequency_eV": 8.25, "rms_fermi_velocity_1e5_m_per_s": 11.2, "resistivity_times_mean_free_path_1e-16_ohm_m2": 8.41, "lowest_plasma_frequency_eV": 7.81, "highest_plasma_frequency_eV": 8.46, "resistivity_times_mean_free_path_along_best_axis_1e-16_ohm_m2": 8.09, "resistivity_times_mean_free_path_along_worst_axis_1e-16_ohm_m2": 9.12}, "structure": {"cell": {"a": 4.078, "c": 5.049}, "sites": [["Au", "1a", 0, 0, 0], ["In", "1b", "1/3", "2/3", 0.3013], ["Sb", "1c", "2/3", "1/3", 0.7083]], "relaxed_in": "r²SCAN+rVV10", "starting_structure": "a calculated one from the Alexandria database"}, "ground_state": {"method": "r²SCAN+rVV10", "program": "dft", "energy_above_hull_meV_per_atom": 104, "magnetic_order": "none"}, "notes_on_the_results": {"notes": ["The plasma frequency is 8.46 eV in the ab plane and 7.81 along c, with a root mean square of 8.25. On their own k-mesh, these sums have 0.50 states per eV and atom at the Fermi level.", "The resistivity times λ is 8.09 × 10⁻¹⁶ Ω m² in the ab plane and 9.12 along c, with a harmonic mean of 8.41.", "The remaining notes are on the crystal's structure and ground state.", "Another structure of this formula, one built by analogy with a form of AuTlSb, in space group Pna2_1, lies 65 meV per atom below the crystal."]}, "run_times": {"this_property": ["r²SCAN+rVV10 single point with band energies, 3 runs (3 atoms, 800 k-points): from 22 s (bands at 101 k-points) to 38 s (bands at 320 k-points) on 4 vCPUs (Intel Xeon), summing to 89 s.", "BoltzTraP2, band interpolation and Boltzmann transport, 2 runs (3 atoms, 4 bands): 8 s (336 irreducible k-points) and 10 s (101 irreducible k-points) on 4 vCPUs (AMD EPYC).", "Together these used 7.1 vCPU-minutes."]}}